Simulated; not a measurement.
{"formula": "Mg4ZnSn3", "space_group": "P4/mmm", "property": "Bader charges", "method": {"name": "r²SCAN, with Bader's analysis of the density", "program": "our DFT code", "known_error": "In our tests on over 100 crystals, our DFT code's and VASP's mean charges of an element differed by 0.01 e in the median, and by about 0.3 e at most, in perchlorates, where our DFT code's match a calculation with all the electrons."}, "notes": ["Sites are numbered by element in the order of the structure's list, and are given only where an element's atoms differ by 0.05 e or more.", "A Bader charge is not an oxidation state: in a salt it's usually smaller, and in an alloy it also counts how the atoms share the space.", "Our own script averages the atoms' charges, and gives any maximum of the density on a bond between two like atoms of a non-metal or metalloid to those atoms.", "Electrons between the atoms, as in an electride, count as an atom's unless the density has a maximum there.", "The values leave out spin–orbit coupling.", "The remaining notes are on the crystal's structure and ground state.", "r²SCAN puts grey tin, the reference for Sn, about 0.1 eV per atom too far below white tin, the metal (against the real difference in Mehl et al., arXiv:2010.07168). So a metal's formation energy can be about 0.1 eV too high for each Sn atom, as our fit to measured intermetallics also finds, with a wide scatter. That changes its energy above the hull only where elemental Sn is a competing phase."], "caution": "The crystal's structure or ground state is in some doubt; see the notes after the results.", "structure": {"cell": {"a": 3.272, "c": 16.459}, "sites": [["Mg", "2g", 0, 0, 0.1023], ["Mg", "2g", 0, 0, 0.3688], ["Zn", "1c", 0.5, 0.5, 0], ["Sn", "1d", 0.5, 0.5, 0.5], ["Sn", "2h", 0.5, 0.5, 0.2361]], "relaxed_in": "r²SCAN", "starting_structure": "a calculated one from the Alexandria database"}, "values": {"mean_charges_e": {"Mg": 1.47, "Zn": -1.73, "Sn": -1.39}, "charges_of_unlike_sites_e": {"Sn1": -1.48, "Sn2": -1.35}, "mean_basin_volumes_Å3": {"Mg": 7.7, "Zn": 31.6, "Sn": 37.9}}, "ground_state": {"method": "r²SCAN", "program": "our DFT code", "energy_above_hull_meV_per_atom": 138, "magnetic_order": "none"}, "notes_on_the_results": {"notes": ["The remaining notes are on the crystal's structure and ground state.", "The crystal's relaxation moved far from the starting structure."]}, "run_times": {"this_property": ["Our DFT code, r²SCAN single point with Bader charges (8 atoms, 484 k-points): 25 s on 4 vCPUs (Intel Xeon)."]}}